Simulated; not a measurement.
{"formula": "Cu2NiMn3O8", "space_group": "R-3m", "property": "surface energy and band edges", "of": {"face": "(1 0 -1 1)", "terminations": ["Mn, with Cu at 0.59 Å beneath it as cut", "Cu, with 3 O at 0.63 Å beneath it as cut"]}, "method": {"name": "r²SCAN on a slab, with HSE06 for the band edges that are marked so", "program": "dft"}, "notes": ["The cut breaks 10.2 Mn–O (1.91 to 1.97 Å) and 6.8 Cu–O (1.98 Å) bonds per nm², for the two new faces together.", "The slab's two sides differ, so its energy and stress are their means, and any pair of numbers is in the order of the terminations.", "In r²SCAN+U (U = 2.4 eV on Ni and 1.7 eV on Mn) the crystal is a metal. Here it's relaxed and cut without the U, which our slabs keep only for closed shells, or for magnets with a clear gap. The slab's d or f electrons may still have settled in other orbitals than the crystal's, which isn't checked directly.", "The slab is bare and stoichiometric. A learned potential (PET-OMat) chose its cut and starting positions, from which r²SCAN relaxed it, with its middle held.", "The remaining notes are on the crystal's structure and ground state.", "r²SCAN can choose the wrong magnetic order, or give one to a crystal that really has none."], "caution": "Some of these results are doubtful; see the notes after them.", "values": {"mean_surface_energy_J_per_m2": null, "ionisation_energy_eV": null, "electron_affinity_eV": null}, "structure": {"cell": {"a": 5.792, "c": 14.433}, "sites": [["Cu", "6c", 0, 0, 0.3753], ["Ni", "3a", 0, 0, 0], ["Mn", "9d", 0.5, 0, 0.5], ["O", "6c", 0, 0, 0.2384], ["O", "18h", 0.151, 0.849, 0.0941]], "relaxed_in": "r²SCAN", "starting_structure": "a calculated one from the Materials Project", "slab": {"atoms": 70, "thickness_A": 23.7, "surface_cell": {"a": 5.86, "b": 5.86, "gamma": 120.8}}}, "ground_state": {"method": "r²SCAN", "program": "dft", "energy_above_hull_meV_per_atom": 0, "magnetic_order": "ferrimagnetic"}, "notes_on_the_results": {"notes": ["The slab, or the cell that it's set against, may not have kept the crystal's state of spins and orbitals. So its figures are unreliable, and none is given as a value.", "The remaining notes are on the crystal's structure and ground state.", "Without a U, the gap in r²SCAN of a compound with moments on an open d shell can be several times too narrow."], "on_the_method": {"known_error": "None applies, since it gives no value."}}, "run_times": {"this_property": ["The learned potential PET-OMat, first guess at the structure, which DFT may not use (14 atoms): 10 s on 4 vCPUs (AMD EPYC).", "The learned potential PET-OMat, screening and relaxations of candidate slabs, 4 runs: from 2.5 min (at most 187 atoms, 1 face) to 6.3 min (at most 96 atoms, 12 faces) on 16 vCPUs (AMD EPYC), summing to 16 min.", "r²SCAN single point, 28 runs (spin-polarised): from 37 s (28 atoms, 105 k-points) to 16 min (140 atoms, 60 k-points, cell with vacuum) on 16 vCPUs (AMD EPYC), summing to 1.9 h.", "r²SCAN single point, 3 runs (14 atoms, spin-polarised): from 28 s (175 k-points) to 50 s (225 k-points) on 4 vCPUs (AMD EPYC), summing to 1.8 min.", "r²SCAN single point, 2 runs (140 atoms, 49 k-points, spin-polarised, cell with vacuum): 24 to 28 min each on 32 vCPUs.", "r²SCAN relaxation in a fixed cell, 13 runs (spin-polarised, cell with vacuum): from 55 s (42 atoms, 16 k-points, 6 steps) to 15 min (84 atoms, 25 k-points, 10 steps) on 16 vCPUs (AMD EPYC), summing to 65 min.", "r²SCAN relaxation in a fixed cell (140 atoms, 25 k-points, spin-polarised, cell with vacuum, 7 steps): 13 min on 32 vCPUs (AMD EPYC).", "r²SCAN single point with band energies, 4 runs (spin-polarised, cell with vacuum): from 5.5 min (140 atoms, 15 k-points, bands at 18 k-points) to 20 min (140 atoms, 60 k-points, bands at 22 k-points) on 16 vCPUs (AMD EPYC), summing to 41 min.", "r²SCAN single point with band energies, 2 runs (14 atoms, bands at 1 k-point, spin-polarised): 10 s (4×4×4 k-mesh) and 14 s (5×5×5 k-mesh) on 4 vCPUs (AMD EPYC).", "r²SCAN single point with band energies (140 atoms, 49 k-points, bands at 20 k-points, spin-polarised, cell with vacuum): 27 min on 32 vCPUs (Intel Xeon).", "HSE06 single point with band energies, 2 runs (14 atoms, 4×4×4 k-mesh, bands at 3 k-points, spin-polarised): 38 to 46 s each on 16 vCPUs (AMD EPYC).", "PBEsol+U single point, 6 runs (14 atoms, 16 k-points, spin-polarised): 4 to 8 s each on 4 vCPUs (Intel Xeon), summing to 33 s.", "PBEsol+U search for the lowest filling of the orbitals (14 atoms, 16 k-points, spin-polarised, light settings): 8 s on 4 vCPUs (Intel Xeon Platinum 8488C).", "HSE06 single point, 4 runs (spin-polarised, cell with vacuum): from 9.2 min (42 atoms, 16 k-points) to 17 min (84 atoms, 8 k-points) on 16 vCPUs (AMD EPYC), summing to 47 min.", "HSE06 single point (84 atoms, 9 k-points, spin-polarised, cell with vacuum): 9.6 min on 32 vCPUs (AMD EPYC).", "Together these used 130 vCPU-hours.", "These runs were for 6 cuts of its faces together."]}}